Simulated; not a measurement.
{"film": "CoSi", "face": "CoSi(100)", "precursor": "Co(acac)2", "co_reactants": ["SiH2I2"], "abbreviations": {"Hacac": "acetylacetone (enol), C5H8O2", "acac": "acetylacetonate, C5H7O2"}, "about": "A calculated cycle of thermal atomic layer deposition (ALD), in growth on one face of the film itself, so it says nothing of nucleation on another material. Its values are calculated, and use a measurement only where they say so. The precursor and the process may never have been tried, and volatility wasn't calculated. * marks an adsorbed species, (g) a gas and (s) a solid. Formulas show which atoms are joined, and no multiple bonds.", "caveat": "In rev-vdW-DF2's tests of this slab with Cl, CO and an adatom, a finer k-mesh than the energies' moved an energy of adsorption by up to 0.008 eV (0.5%), a wider cell (where the site was the same) by 0.005 eV (0.3%), and more held layers by 0.01 eV (0.7%), where the percentages are of those energies' mean size. The clean slab has no moment in rev-vdW-DF2, but r²SCAN+rVV10 has a magnetic state that is 20 meV an atom lower, which isn't used.", "series": ["Thermal ALD on CoSi(100) with SiH2I2, in which the metal's precursor changes", "Thermal ALD on CoSi(100) from Co(acac)2, in which the co-reactant changes", "Thermal ALD from Co(acac)2 and SiH2I2, in which the film or its face changes"], "conditions": "Co(acac)2 at 10 Pa for 2 s, then SiH2I2 at 100 Pa for 10 s, each followed by 5 s in vacuum.", "method": {"slab": "The slab was cut from the crystal at rev-vdW-DF2's lattice (a = 4.419 Å), and is 7.5 Å thick, with its lowest 50% of atoms held and Co and Si outermost. In rev-vdW-DF2 it had the lowest surface energy, by only 1 to 3%, of 29 endings of 6 low-index faces that aren't polar, each in its smallest cell, at chemical potentials midway between those of the film's equilibria with its two neighbouring solids.", "dft": "Plane-wave PAW DFT in our DFT code. Each adsorbed fragment and each step was calculated alone on a slab about 11 to 14 Å wide. Learned potentials proposed poses and paths, and rev-vdW-DF2 gave the structures and the adsorbates' harmonic vibrations. r²SCAN+rVV10, optB88-vdW and RPBE are single points on those. optB88-vdW is close kin to rev-vdW-DF2, so their agreement shows little. RPBE has no dispersion, and can leave a molecule unbound on those structures, which acts as a false barrier to its landing, so its kinetics means little for bulky precursors. r²SCAN+rVV10 would make this slab a magnet, so for states with a moment it ran without spin, and rev-vdW-DF2's change with spin was added. ", "network": "The steps were listed by rule: the loss of each ligand, the scissions of small fragments, chosen transfers of H and of ligands, and the ways to volatile products. A step outside that list may be faster. A metal complex or silane that any of our cycles doses is taken only in the pose in which it lands, even where a step makes it on the face. Some have a form that is lower by 0.2 to about 2 eV, so such a step can be far too slow. A larger ligand breaks down only by the one or two routes that a rough search with the learned potential PET-MAD found easiest, and takes H in one order. That choice matters: for one Ru precursor, adding other cycles' carbon fragments cut the growth 7 to 600 times, and the precursor's own deposition thousands of times.", "rates": "Harmonic transition-state theory, on the adsorbates' own modes less a saddle's lowest, with those under 50 cm⁻¹ raised to that, and ideal gases with their full entropy. There's no tunnelling, and equivalent paths count once. Diffusion and a molecule's landing in its adsorbed state are assumed to have no barrier. An atom joins or leaves a solid, with no barrier, as a bare adatom. On a flat face a lone one usually lies well above the solid, so the last ligand may leave more easily at a real step or island. A metal atom can also do so with one of the face's O, as at a kink, and in a further run with one halogen. Either can give etching, which may or may not be real. Where DFT's layers of a compound film's own elements, or of Al or Zn, gather into islands, atoms also pass straight between those and the solids, which can speed etching as well as growth, though a step's values are a lone adatom's. Other atoms first have to leave theirs.", "simulation": "Our own mean-field rate equations, with 15 sites a nm² and nothing fitted to measurements, ran from the clean face for up to 100 cycles. Residues can go on building up for thousands, so even a growth that isn't marked as still changing may later fall, or stop. By-products never return, one with a metal, Si or B but no C or H leaves no faster than its vapour pressure in that functional allows (where it isn't also a reactant, and the calculated solids and 100 Pa of O2 can make it up; RPBE's is often many powers of ten above the others', and can give false etching), and the face keeps its structure. In a cycle, residues stay on top and block the face, and a solid that their chemical potentials favour is only noted. The precursor was also run by itself, on the steps that all its cycles on this face share, and once more with its metal's carbides, nitrides, oxides and phosphides free to grow and one atomic layer of the film within reach. Any carbon of its own can also become graphite, with no barrier, in a third such run, and in no other. In those three its own O, and its N except on a nitride, are crowded as its other fragments are. No other solid has a surface of its own, so the model can miss the growth of an oxide that ends a real window. The cycles ended sooner only where they repeated exactly, or were very slow to integrate. Any others are marked as still changing if their deposit varied by over 5% plus 0.005 atoms a nm² in the last 30, unless they swing. A swing's mean can depend on the time steps. The metal and each calculated compound of the film's two elements can grow, with no barrier to nucleation or to mixing, though a bare metal atom reaches a compound only through its pure solid, and one atomic layer of the earlier film can react in each cycle, or in the whole of a reactant's run by itself. Many windows rest on that depth. Si or B that nothing takes up stays adsorbed, so its dose limits itself by assumption. Bare foreign adatoms that are under 1e-20 a site name no solid, unless the face also holds islands of them, or bare carbon chains.", "crowding": "A fragment's binding weakens as in DFT's layers of it, or of one with the same two or more atoms other than H, and steeply beyond the densest, which a small cell can make too sharp for a large ligand. Any other, and NH3, is raised by the layer's spreading pressure times its van der Waals footprint, and if it's volatile by at most its binding. Any attraction in DFT's layers is left out, unless single atoms gather into islands. A gas with a calculated vapour pressure counts as volatile above 1e-4 Pa, a sharp switch that can itself start or stop the growth. Only this cycle's own layers lend their curves, so another cycle on this face may crowd the same fragment differently. A molecule that may lie on top of the layer takes almost no room, so one that evaporates slowly can pile up past a layer. A metal complex's saddle is raised as its reactants are, and any other by the mean of its two sides. There are no hydrogen bonds between unlike species, so NH3 and H2O are hindered too much. In 5678 of our rev-vdW-DF2 calculations of a fragment or a saddle in a layer of another, made after this rule was chosen, the mean rise was 0.52 eV, and 0.80 eV by this rule, whose mean error was 0.50 eV (77% of the rises' mean size). 40% of those layers were of O, CO, Cl or F, and 75% on pure metals. A full layer can jam, since a step's products need their whole size in it, which can give a false lack of growth. Growth can be very sensitive to those sizes: making one residue 7% smaller cut one cycle's a hundredfold, and giving fragments that differ only in H their own sizes, in place of one, moved some onsets by over 200 K, in several functionals alike. The model also assumes that H crowds only H, that bare metal atoms crowd only each other, that a co-reactant's own O, N, halogen, Si, B, Al or Zn species crowd only each other (but for O beside a halide or oxide precursor), and that all the rest crowd each other. In DFT's layers those groups do crowd each other. The assumption stands in for a real layer's defects and for reactions on top of it, so the groups' amounts can add up to more than a real face holds. One further run has a single group. Where a layer was calculated in two cells, and its lone fragment binds more strongly in the wider one than in the narrower, that gain is left out, as is any smaller repulsion."}, "checks_against_measurements": ["This model missed our pass mark against published processes (70% of each outcome right, and temperatures within 50 K, better than guessing their median and 75% in order). So did an earlier version, whose cases guided its changes. It ran at its own doses, on flat faces, and is fitted to no case, but wasn't built blind to any. Growth counted, self-limited or not, at any temperature that the paper tried, unless one foreign solid stayed favoured. The figures are rev-vdW-DF2's. Its new cases are too few for a pass. Of 6 processes that grew the metal, it grew it in 3, but all of those are just old cases with one more dose. In 6 that grew an oxide or a nitride, it grew no metal, but nothing else either. For 7 precursors, its temperatures of decomposition were a mean 219 K from the published ones (42% of the absolute temperature; +162 K with its sign), or 120 K (23%; +40 K) if their carbon can become graphite, against 85 K for guessing their median. Many of the published ones are only upper bounds, and one is disputed. On the old cases, which are no test of the changes, it grew the metal in 19 of the 24 that did (RPBE in 4, and rev-vdW-DF2 in 2 if every adsorbate crowds every other), and wrongly in 3 of the 11 that didn't. It was off by 78 K (16%; +58 K) in 18 lowest reported temperatures of growth, against 47 K for guessing, and by 267 K (50%; +255 K) in 8 of decomposition, or 126 K (24%; +37 K) with graphite, against 86 K. Temperatures outside 50 to 650 °C count as those ends, and without graphite 9 of the 15 precursors didn't decompose below 650 °C. Most of the processes that grew the metal burn the ligands of Ru, Rh or Ir, and none confirms the model's growth from a chloride, or of a silicide or an aluminide.", "Against the tabulated enthalpies of 26 whole reactions of 12 precursors (halides, carbonyls and RuO₄), for each molecule of precursor, the mean absolute error was 1.57 eV (47% of the mean size) in rev-vdW-DF2, 1.59 (47%) in r²SCAN+rVV10, 1.94 (57%) in optB88-vdW and 1.76 (52%) in RPBE. Every one was too far uphill in every method, so the methods' spread doesn't show this error. VASP repeated three of them in all but RPBE, and was a further 0.05 to 0.36 eV uphill (2% to 13% of the error). In rev-vdW-DF2, 93 differences between them of over 0.3 eV (5.1 on average) were 15% off, and 95% had the right sign. So rev-vdW-DF2 missed our pass mark (0.5 eV and 15%). For 3 that burn two precursors' ligands, the mean absolute error was 5.53 eV (8.9% of the mean size) in rev-vdW-DF2, 4.46 (7.1%) in r²SCAN+rVV10, 5.67 (9.1%) in optB88-vdW and 4.88 (7.8%) in RPBE. So rev-vdW-DF2 missed our pass mark (the same).", "Against 15 barriers of small molecules on Ru, Rh, Ir and NiAl, derived from measurements (three are those of functionals that match molecular beams, one of them RPBE), the mean absolute error was 0.41 eV (46% of the mean size) in rev-vdW-DF2, 0.50 (55%) in r²SCAN+rVV10, 0.35 (39%) in optB88-vdW and 0.16 (18%) in RPBE. On average rev-vdW-DF2 put the 7 from the gas 0.56 eV (77%) too low, the 5 splittings on the surface 0.29 eV (31%) too low and the 3 recombinations 0.28 eV (22%) too high. In rev-vdW-DF2, 29 differences between them of over 0.2 eV (0.87 on average) were 58% off, and 86% had the right sign. So rev-vdW-DF2 missed our pass mark (0.2 eV and 25%, with differences under 50% off and 85% right in sign). RPBE met it. Trends between faces are barely tested. No measured case had a halogen, a precursor or a large ligand, or was on Mo or a silicide.", "Against 9 binding energies of H, O and small molecules on Ru, Rh and Ir, derived from measurements, the mean absolute error was 0.33 eV (29% of the mean size) in rev-vdW-DF2, 0.49 (43%) in r²SCAN+rVV10, 0.33 (29%) in optB88-vdW and 0.29 (25%) in RPBE. In rev-vdW-DF2, all of them were too strong. RPBE's error is mostly that of NH₃ and two alkanes, which it binds too weakly or not at all. In rev-vdW-DF2, 7 differences between them of over 0.2 eV (0.61 on average) were 25% off, and 100% had the right sign. So rev-vdW-DF2 missed our pass mark (0.2 eV and 25%, with differences under 50% off and 85% right in sign). Trends between faces are barely tested. No measured case had a halogen, a precursor or a large ligand, or was on Mo or a compound."], "this_network": {"fragments": 83, "steps": {"with a saddle": 117, "with no saddle on their lowest proposed path": 1, "with an estimated top": 2, "dropped, since a fragment of theirs falls apart by itself": 2}, "layers": 16}, "how_steps_are_given": "Each functional's list is the reaction energy and the barrier (electronic, in eV), and log10 of the rate constant per second at 200, 300 and 400 °C. All are for the bare face, and count from reactants that lie apart, so crowding changes them. A rate is the constant times each reactant's coverage, and a landing's is for one site at its dose's pressure. The bonds and the prefactor are rev-vdW-DF2's, and the prefactor goes with the electronic barrier at 300 °C. The lists of fastest steps rank only scissions, chosen transfers and desorption, and not additions or most other reverse steps, which may be faster.", "cycle": {"simulation": "rev-vdW-DF2's at 400 °C", "outcome": "self-limited growth, off the film's composition, with solid C favoured", "its last cycle's balance for each Co atom, to two figures, without traces but with side reactions, which an endless supply of gas can make huge": "Co(acac)2(g) + 11000 SiH2I2(g) → CoSi2(s) + 11000 SiI2(g) + 0.14 CO2(g) + 3.4 C2H2(g) + 2.9 CO(g) + 11000 H2(g) + 1.9 I2(g) + 0.82 H2O(g) + 0.21 I(g)", "doubt": "For its gases to leave at 400 °C, the model's crowding has to weaken their binding: SiI2's by at least 1.1 eV. On a real face they may stay, or react in another way.", "route": "One closed route along that cycle's net flows, for one unit of CoSi2. Others run beside it, so its net reaction needn't be the balance.", "net": {"reaction": "Co(acac)2(g) + 2 SiH2I2(g) → CoSi2(s) + 3 C2H2(g) + 4 CO(g) + 6 H2(g) + 2 I2(g)", "electronic energy, and free energy at 200, 300 and 400 °C with each gas at 1 bar, in eV": {"rev-vdW-DF2": [14.05, 4.62, 2.97, 1.31], "r²SCAN+rVV10": [16.01, 6.59, 4.93, 3.27], "optB88-vdW": [14.03, 4.61, 2.95, 1.29], "RPBE": [12.77, 3.35, 1.69, 0.03]}, "agreement": "The functionals agree on the sign at 300 °C, where they differ by up to 3.24 eV, or 103% of its mean size.", "by_other_methods": {"about": "Enthalpy at 298 K, partly from measurement. The gases and the solid's free atoms are in each method, in Gaussians, with rev-vdW-DF2's vibrations. The atoms condense by their elements' measured enthalpies of sublimation (CRC Handbook, 2000), and a compound forms from its elements in rev-vdW-DF2. It has no spin–orbit coupling, whose lowering of a heavy atom would put deposition further downhill. No rate or simulation uses it. Against the tabulated enthalpies of 12 reductions of gaseous halides and oxides by H₂, the mean absolute error was 0.46 eV (20% of the mean size) in ωB97M-V, 0.55 (23%) in ωB97M(2) and 0.35 (15%) in CCSD(T). So ωB97M-V missed our pass mark (0.5 eV and 15%). On the 26 reactions by which the slabs' methods were checked, the mean absolute error was 0.72 eV (21% of the mean size) in ωB97M-V, 0.85 (25%) in ωB97M(2) and 0.32 (9.4%) in CCSD(T). On the 3 that burn ligands, the mean absolute error was 1.68 eV (2.7% of the mean size) in ωB97M-V, 1.68 (2.7%) in ωB97M(2) and 0.32 (2.1%) in CCSD(T) (on the 1 that gave a value). No scored case had Rh or Ir. The double hybrid ωB97M(2) can break down on Ni and Co complexes: it gives 4.0 eV for Ni(CO)4 → Ni + 4 CO, over twice CCSD(T)'s 1.9. No scored case had Co.", "enthalpy_at_25_°C_eV": {"ωB97M-V": 12.06, "ωB97M(2)": 11.97}}}, "doses": [{"dose": "Co(acac)2", "sum": "Co(acac)2(g) + 2 Si* → CoSi2(s) + 3 C2H2(g) + 2 CO(g) + 4 H2(g) + C2* + 2 O*", "steps": [{"step": "Co(acac)2(g) → Co(acac)2*", "rev-vdW-DF2": [-2.9, 0.0, 3.7, 3.7, 3.6], "r²SCAN+rVV10": [-2.81, 0.0, 3.7, 3.7, 3.6], "optB88-vdW": [-3.03, 0.0, 3.7, 3.7, 3.6], "RPBE": [-0.23, 0.0, -1.0, -1.3, -1.4]}, {"step": "Co(acac)2* → Co(acac)* + acac*", "note": "Its top is the highest of several saddles.", "rev-vdW-DF2": [-0.65, 6.2, 7.6, 8.6], "r²SCAN+rVV10": [-0.54, 4.1, 5.8, 7.1], "optB88-vdW": [-0.44, 0.79, 6.0, 7.4, 8.4], "RPBE": [-0.45, 8.4, 9.4, 10.1], "bonds_at_the_saddle": "Co–O 1.94 Å", "log10_prefactor": 14.4}, {"step": "Co(acac)* → Co(CH3C(O)CHC(CH2)O)* + H*", "rev-vdW-DF2": [0.19, 0.84, 4.6, 6.0, 7.0], "r²SCAN+rVV10": [0.05, 5.4, 6.7, 7.5], "optB88-vdW": [0.21, 0.94, 3.5, 5.1, 6.2], "RPBE": [0.17, 0.91, 3.9, 5.4, 6.5], "bonds_at_the_saddle": "C–H 1.56 Å", "log10_prefactor": 13.4}, {"step": "Co(CH3C(O)CHC(CH2)O)* → Co* + CH3C(O)CHC(CH2)O*", "note": "Its top is the highest of several saddles.", "rev-vdW-DF2": [0.41, 1.26, 0.2, 2.5, 4.1], "r²SCAN+rVV10": [0.66, -1.8, 0.9, 2.8], "optB88-vdW": [0.38, 1.21, 0.7, 2.9, 4.5], "RPBE": [0.42, 1.16, 1.2, 3.4, 4.9], "bonds_at_the_saddle": "Co–O 2.04 Å", "log10_prefactor": 13.6}, {"step": "acac* → CH3C(O)CHC(CH2)O* + H*", "rev-vdW-DF2": [0.12, 0.68, 6.4, 7.5, 8.3], "r²SCAN+rVV10": [0.13, 0.69, 6.2, 7.4, 8.2], "optB88-vdW": [0.09, 0.71, 6.0, 7.2, 8.0], "RPBE": [0.13, 0.69, 6.3, 7.4, 8.2], "bonds_at_the_saddle": "C–H 1.59 Å", "log10_prefactor": 13.5}, {"step": "CH3C(O)CHC(CH2)O* → CH3CCHC(CH2)O* + O*", "times": "2", "rev-vdW-DF2": [0.04, 1.34, -0.7, 1.7, 3.4], "r²SCAN+rVV10": [0.09, 1.43, -1.6, 0.9, 2.7], "optB88-vdW": [0.05, 1.38, -1.1, 1.3, 3.1], "RPBE": [0.27, 1.45, -1.9, 0.7, 2.5], "bonds_at_the_saddle": "C–O 1.98 Å", "log10_prefactor": 13.5}, {"step": "CH3CCHC(CH2)O* → CH3CCHCCH2* + O*", "times": "2", "rev-vdW-DF2": [-0.41, 0.87, 3.6, 5.2, 6.3], "r²SCAN+rVV10": [-0.64, 0.83, 4.1, 5.6, 6.6], "optB88-vdW": [-0.36, 0.91, 3.2, 4.9, 6.0], "RPBE": [-0.29, 1.15, 0.6, 2.7, 4.2], "bonds_at_the_saddle": "C–O 1.98 Å", "log10_prefactor": 12.9}, {"step": "CH3CCHCCH2* → CH3CCHCCH* + H*", "times": "2", "rev-vdW-DF2": [-0.08, 0.29, 10.8, 11.2, 11.5], "r²SCAN+rVV10": [-0.09, 0.31, 10.7, 11.1, 11.4], "optB88-vdW": [-0.06, 0.34, 10.4, 10.9, 11.2], "RPBE": [-0.07, 0.31, 10.7, 11.1, 11.4], "bonds_at_the_saddle": "C–H 1.61 Å", "log10_prefactor": 13.8}, {"step": "CH3CCHCCH* → CH2CCHCCH* + H*", "times": "2", "rev-vdW-DF2": [0.55, 0.9, 4.4, 5.9, 6.9], "r²SCAN+rVV10": [0.58, 0.93, 4.1, 5.6, 6.7], "optB88-vdW": [0.54, 0.93, 4.1, 5.7, 6.8], "RPBE": [0.65, 1.03, 3.1, 4.8, 6.0], "bonds_at_the_saddle": "C–H 1.84 Å", "log10_prefactor": 13.8}, {"step": "CH2CCHCCH* → CH2CCHC* + CH*", "times": "2", "rev-vdW-DF2": [0.71, 1.63, -3.7, -0.7, 1.4], "r²SCAN+rVV10": [0.66, 1.76, -5.0, -1.9, 0.4], "optB88-vdW": [0.7, 1.63, -3.7, -0.7, 1.4], "RPBE": [0.8, 1.75, -5.0, -1.8, 0.4], "bonds_at_the_saddle": "C–C 2.13 Å", "log10_prefactor": 13.6}, {"step": "CH2CCHC* → CH2CCC* + H*", "times": "2", "rev-vdW-DF2": [0.64, 1.16, 2.1, 4.0, 5.4], "r²SCAN+rVV10": [1.14, 2.4, 4.3, 5.6], "optB88-vdW": [0.7, 1.24, 1.3, 3.4, 4.9], "RPBE": [0.78, 1.36, 0.0, 2.3, 4.0], "bonds_at_the_saddle": "C–H 1.81 Å", "log10_prefactor": 14.3}, {"step": "CH2CCC* → CH2C* + C2*", "times": "2", "rev-vdW-DF2": [0.65, 1.21, 0.8, 3.0, 4.5], "r²SCAN+rVV10": [0.55, 1.18, 1.1, 3.2, 4.7], "optB88-vdW": [0.63, 1.23, 0.6, 2.8, 4.4], "RPBE": [0.63, 1.29, 0.0, 2.3, 3.9], "bonds_at_the_saddle": "C–C 2.05 Å", "log10_prefactor": 13.6}, {"step": "CH2C* → CHC* + H*", "times": "2", "rev-vdW-DF2": [0.65, 0.84, 5.5, 6.8, 7.7], "r²SCAN+rVV10": [0.64, 0.85, 5.3, 6.6, 7.6], "optB88-vdW": [0.62, 0.92, 4.5, 6.0, 7.1], "RPBE": [0.52, 1.0, 3.7, 5.4, 6.5], "bonds_at_the_saddle": "C–H 1.78 Å", "log10_prefactor": 14.1}, {"step": "CH* + O* → HCO*", "times": "2", "rev-vdW-DF2": [0.41, 1.23, 0.2, 2.5, 4.1], "r²SCAN+rVV10": [0.56, 1.32, -0.8, 1.6, 3.3], "optB88-vdW": [0.47, 1.32, -0.8, 1.6, 3.3], "RPBE": [0.11, 1.05, 2.1, 4.0, 5.4], "bonds_at_the_saddle": "C–O 1.89 Å", "log10_prefactor": 13.3}, {"step": "HCO* → CO* + H*", "times": "2", "rev-vdW-DF2": [-0.78, 0.49, 8.7, 9.6, 10.2], "r²SCAN+rVV10": [-0.82, 0.61, 7.5, 8.6, 9.4], "optB88-vdW": [0.47, 9.0, 9.8, 10.4], "RPBE": [-0.9, 0.36, 10.1, 10.7, 11.2], "bonds_at_the_saddle": "C–H 1.13 Å", "log10_prefactor": 13.9}, {"step": "C2* + H* → CHC*", "rev-vdW-DF2": [-0.45, 0.38, 9.4, 10.1, 10.6], "r²SCAN+rVV10": [-0.34, 0.38, 9.4, 10.1, 10.6], "optB88-vdW": [-0.58, 0.42, 9.0, 9.8, 10.3], "RPBE": [-0.64, 0.43, 8.8, 9.6, 10.2], "bonds_at_the_saddle": "C–H 1.66 Å", "log10_prefactor": 13.4}, {"step": "CHC* + H* → C2H2*", "times": "3", "rev-vdW-DF2": [-0.6, 0.18, 10.6, 10.9, 11.1], "r²SCAN+rVV10": [0.17, 10.8, 11.1, 11.3], "optB88-vdW": [-0.53, 0.3, 9.3, 9.9, 10.3], "RPBE": [-0.45, 0.52, 7.1, 8.0, 8.7], "bonds_at_the_saddle": "C–H 1.78 Å", "log10_prefactor": 12.5}, {"step": "C2H2* → C2H2(g)", "times": "3", "rev-vdW-DF2": [2.07, 2.07, -4.1, -0.4, 2.2], "r²SCAN+rVV10": [2.26, 2.26, -6.2, -2.1, 0.7], "optB88-vdW": [1.93, 1.93, -2.7, 0.8, 3.2], "RPBE": [1.34, 1.34, 3.7, 6.0, 7.7], "log10_prefactor": 17.8}, {"step": "CO* → CO(g)", "times": "2", "rev-vdW-DF2": [2.08, 2.08, -5.6, -1.9, 0.6], "r²SCAN+rVV10": [2.26, 2.26, -7.5, -3.5, -0.7], "optB88-vdW": [2.04, 2.04, -5.2, -1.6, 0.9], "RPBE": [1.72, 1.72, -1.7, 1.3, 3.4], "log10_prefactor": 16.4}, {"step": "2 H* → H2*", "times": "4", "rev-vdW-DF2": [-0.21, 0.22, 11.6, 12.0, 12.3], "r²SCAN+rVV10": [-0.26, 0.16, 12.2, 12.5, 12.7], "optB88-vdW": [-0.2, 0.26, 11.1, 11.6, 11.9], "RPBE": [-0.21, 0.26, 11.1, 11.6, 11.9], "bonds_at_the_saddle": "H–H 1.97 Å", "log10_prefactor": 13.9}, {"step": "H2* → H2(g)", "times": "4", "rev-vdW-DF2": [0.66, 0.66, 8.5, 9.6, 10.3], "r²SCAN+rVV10": [0.83, 0.83, 6.6, 8.0, 9.0], "optB88-vdW": [0.59, 0.59, 9.2, 10.2, 10.8], "RPBE": [0.44, 0.44, 10.8, 11.5, 11.9], "log10_prefactor": 15.3}, {"step": "Co* → Co(s)", "note": "r²SCAN+rVV10's energy is left out, since the adatom's borrowed change with spin wouldn't cancel against the solid's own. That functional's simulation still uses it.", "reaction_energy_eV": {"rev-vdW-DF2": -1.12, "optB88-vdW": -1.08, "RPBE": -0.96}}, {"step": "1/2 Co(s) + Si* → 1/2 CoSi2(s)", "times": "2", "reaction_energy_eV": {"rev-vdW-DF2": -0.59, "r²SCAN+rVV10": -0.55, "optB88-vdW": -0.58}}]}, {"dose": "SiH2I2", "sum": "2 SiH2I2(g) + C2* + 2 O* → 2 CO(g) + 2 H2(g) + 2 I2(g) + 2 Si*", "steps": [{"step": "SiH2I2(g) → SiH2I2*", "times": "2", "rev-vdW-DF2": [-2.5, 0.0, 4.7, 4.6, 4.6], "r²SCAN+rVV10": [-2.73, 0.0, 4.7, 4.6, 4.6], "optB88-vdW": [-2.39, 0.0, 4.7, 4.6, 4.6], "RPBE": [-1.22, 0.0, 4.7, 4.6, 4.6]}, {"step": "SiH2I2* → SiHI2* + H*, with no saddle by assumption", "times": "2", "note": "Many starts of SiH2I2* fell apart as they relaxed on the learned potential PET-MAD, so the simulation lets it split and rejoin with no saddle, beside any path that has one. DFT didn't test that.", "reaction_energy_eV": {"rev-vdW-DF2": -0.23, "r²SCAN+rVV10": -0.28, "optB88-vdW": -0.1, "RPBE": -0.15}}, {"step": "SiHI2* → SiI2* + H*", "times": "2", "rev-vdW-DF2": [-0.05, 0.02, 13.0, 13.0, 13.1], "r²SCAN+rVV10": [0.01, 0.05, 12.7, 12.8, 12.9], "optB88-vdW": [-0.08, 0.03, 13.0, 13.0, 13.0], "RPBE": [-0.06, 0.03, 12.9, 12.9, 13.0], "bonds_at_the_saddle": "Si–H 2.20 Å", "log10_prefactor": 13.2}, {"step": "SiI2* → SiI* + I*", "times": "2", "rev-vdW-DF2": [0.05, 0.17, 10.7, 11.0, 11.2], "r²SCAN+rVV10": [0.06, 0.26, 9.7, 10.2, 10.5], "optB88-vdW": [0.02, 0.14, 11.0, 11.3, 11.5], "RPBE": [-0.04, 0.17, 10.7, 11.0, 11.2], "bonds_at_the_saddle": "Si–I 3.30 Å", "log10_prefactor": 12.5}, {"step": "SiI* → Si* + I*", "times": "2", "rev-vdW-DF2": [0.16, 0.19, 10.3, 10.7, 10.9], "r²SCAN+rVV10": [0.12, 0.2, 10.2, 10.6, 10.8], "optB88-vdW": [0.15, 0.16, 10.6, 10.9, 11.1], "RPBE": [0.1, 0.16, 10.6, 10.9, 11.1], "bonds_at_the_saddle": "Si–I 4.33 Å", "log10_prefactor": 12.3}, {"step": "2 I* → I2(g)", "times": "2", "note": "No minimum was found for I2*, whose pieces stand for it.", "rev-vdW-DF2": [3.17, 3.17, -17.7, -12.0, -8.0], "r²SCAN+rVV10": [3.49, 3.49, -21.0, -14.7, -10.3], "optB88-vdW": [3.18, 3.18, -17.7, -12.0, -8.0], "RPBE": [2.38, 2.38, -9.3, -5.0, -2.1], "log10_prefactor": 15.9}, {"step": "C2* + H* → CHC*", "values": "as above"}, {"step": "CHC* → CH* + C*", "rev-vdW-DF2": [0.55, 1.47, -2.7, 0.0, 1.8], "r²SCAN+rVV10": [0.52, 1.49, -2.9, -0.2, 1.7], "optB88-vdW": [0.56, 1.55, -3.5, -0.7, 1.3], "RPBE": [1.03, 1.78, -6.0, -2.7, -0.5], "bonds_at_the_saddle": "C–C 2.17 Å", "log10_prefactor": 12.9}, {"step": "CH* + O* → HCO*", "values": "as above"}, {"step": "HCO* → CO* + H*", "values": "as above"}, {"step": "C* + O* → CO*", "rev-vdW-DF2": [-1.45, 1.29, -0.3, 2.1, 3.7], "r²SCAN+rVV10": [-1.52, 1.33, -0.7, 1.8, 3.5], "optB88-vdW": [-1.36, 1.43, -1.8, 0.9, 2.7], "RPBE": [-2.04, 0.99, 2.9, 4.7, 6.0], "bonds_at_the_saddle": "C–O 1.86 Å", "log10_prefactor": 13.4}, {"step": "CO* → CO(g)", "times": "2", "values": "as above"}, {"step": "2 H* → H2*", "times": "2", "values": "as above"}, {"step": "H2* → H2(g)", "times": "2", "values": "as above"}]}]}, "competing_reactions": {"fastest_steps_of_each_reactant_and_ligand": {"Co(acac)2*": [{"step": "Co(acac)2* → Co(acac)* + acac*", "values": "as above"}, {"step": "Co(acac)2* → Co(CH3C(O)CHC(CH2)O)(acac)* + H*", "rev-vdW-DF2": [0.15, 0.61, 6.0, 6.9, 7.6], "r²SCAN+rVV10": [0.07, 0.55, 6.7, 7.5, 8.1], "optB88-vdW": [0.21, 0.72, 4.9, 6.0, 6.8], "RPBE": [0.38, 0.86, 3.3, 4.7, 5.7], "bonds_at_the_saddle": "C–H 1.59 Å", "log10_prefactor": 12.3}, {"step": "Co(acac)2* + H* → Co(acac)* + Hacac*", "note": "Its top is the highest of several saddles.", "rev-vdW-DF2": [-0.37, 1.42, 0.0, 2.5, 4.3], "r²SCAN+rVV10": [-0.14, 1.66, -2.5, 0.4, 2.5], "optB88-vdW": [-0.13, 1.52, -1.0, 1.7, 3.6], "RPBE": [-0.26, 1.23, 2.0, 4.2, 5.7], "bonds_at_the_saddle": "Co–O 3.34 Å, O–H 1.36 Å", "log10_prefactor": 15.0}, {"step": "Co(acac)2* → Co(acac)2(g)", "rev-vdW-DF2": [2.9, 2.9, -10.8, -5.5, -1.8], "r²SCAN+rVV10": [2.81, 2.81, -9.8, -4.7, -1.1], "optB88-vdW": [3.03, 3.03, -12.1, -6.6, -2.8], "RPBE": [0.23, 0.23, 13.0, 13.1, 13.1], "log10_prefactor": 20.0}], "SiH2I2*": [{"step": "SiH2I2* → SiHI2* + H*, with no saddle by assumption", "values": "as above"}, {"step": "SiH2I2* → SiH2I* + I*", "rev-vdW-DF2": [-0.47, 0.1, 11.1, 11.3, 11.4], "r²SCAN+rVV10": [-0.58, 0.14, 10.7, 11.0, 11.2], "optB88-vdW": [-0.39, 0.09, 11.2, 11.4, 11.5], "RPBE": [-0.49, 0.12, 10.9, 11.1, 11.3], "bonds_at_the_saddle": "I–Si 3.36 Å", "log10_prefactor": 12.2}, {"step": "SiH2I2* → SiHI2* + H*", "rev-vdW-DF2": [-0.23, 0.61, 6.7, 7.8, 8.6], "r²SCAN+rVV10": [-0.28, 0.73, 5.3, 6.7, 7.6], "optB88-vdW": [-0.1, 0.56, 7.2, 8.2, 8.9], "RPBE": [-0.15, 0.61, 6.6, 7.7, 8.5], "bonds_at_the_saddle": "Si–H 2.95 Å", "log10_prefactor": 13.1}, {"step": "SiH2I2* → SiH2I2(g)", "rev-vdW-DF2": [2.5, 2.5, -9.2, -4.6, -1.5], "r²SCAN+rVV10": [2.73, 2.73, -11.6, -6.7, -3.2], "optB88-vdW": [2.39, 2.39, -8.0, -3.7, -0.7], "RPBE": [1.22, 1.22, 4.5, 6.6, 8.1], "log10_prefactor": 17.3}], "acac*": [{"step": "acac* → CH3C(O)CHC(CH2)O* + H*", "values": "as above"}, {"step": "acac* → CH3CCHC(CH3)O* + O*", "rev-vdW-DF2": [-0.05, 0.83, 3.6, 5.1, 6.2], "r²SCAN+rVV10": [-0.11, 0.86, 3.3, 4.8, 5.9], "optB88-vdW": [-0.04, 0.85, 3.4, 4.9, 6.0], "RPBE": [0.26, 1.07, 1.1, 3.0, 4.4], "bonds_at_the_saddle": "C–O 2.10 Å", "log10_prefactor": 12.4}]}, "the_precursor_alone": {"about": "One dose and purge of the precursor on the clean face at 400 °C, in rev-vdW-DF2's simulation.", "gases_given_off_less_taken_up_per_nm2": {"H2(g)": 8.0, "CO(g)": 2.0, "Co(acac)2(g)": -1.4, "CH2CCHCCH(g)": 0.59, "C2H2(g)": 0.41, "CO2(g)": 0.2, "H2O(g)": 0.041}, "left_on_each_nm2": {"C2*": 3.9, "O*": 3.1}, "doubt": "For its gases to leave at 400 °C, the model's crowding has to weaken their binding: CH2CCHCCH's by at least 1.1 eV. On a real face they may stay, or react in another way.", "one_of_its_routes": "CoSi(s) + Co(acac)2(g) → Co2Si(s) + 2 CH2CCHCCH(g) + 3 H2(g) + 4 O*", "steps": [{"step": "Co(acac)2(g) → Co(acac)2*", "values": "as above"}, {"step": "Co(acac)2* → Co(acac)* + acac*", "values": "as above"}, {"step": "Co(acac)* → Co(CH3C(O)CHC(CH2)O)* + H*", "values": "as above"}, {"step": "Co(CH3C(O)CHC(CH2)O)* → Co* + CH3C(O)CHC(CH2)O*", "values": "as above"}, {"step": "acac* → CH3C(O)CHC(CH2)O* + H*", "values": "as above"}, {"step": "CH3C(O)CHC(CH2)O* → CH3CCHC(CH2)O* + O*", "times": "2", "values": "as above"}, {"step": "CH3CCHC(CH2)O* → CH3CCHCCH2* + O*", "times": "2", "values": "as above"}, {"step": "CH3CCHCCH2* → CH3CCHCCH* + H*", "times": "2", "values": "as above"}, {"step": "CH3CCHCCH* → CH2CCHCCH* + H*", "times": "2", "values": "as above"}, {"step": "CH2CCHCCH* → CH2CCHCCH(g)", "times": "2", "rev-vdW-DF2": [4.0, 4.0, -21.5, -14.2, -9.1], "r²SCAN+rVV10": [4.45, 4.45, -26.3, -18.1, -12.4], "optB88-vdW": [3.79, 3.79, -19.3, -12.4, -7.5], "RPBE": [2.58, 2.58, -6.4, -1.7, 1.5], "log10_prefactor": 21.0}, {"step": "2 H* → H2*", "times": "3", "values": "as above"}, {"step": "H2* → H2(g)", "times": "3", "values": "as above"}, {"step": "Co* → Co(s)", "values": "as above"}, {"step": "2 CoSi(s) → Co2Si(s) + Si*", "reaction_energy_eV": {"rev-vdW-DF2": 0.94, "r²SCAN+rVV10": 0.9, "optB88-vdW": 0.84, "RPBE": 0.96}}, {"step": "Co(s) + Si* → CoSi(s)", "reaction_energy_eV": {"rev-vdW-DF2": -1.09, "r²SCAN+rVV10": -0.94, "optB88-vdW": -1.0, "RPBE": -1.05}}]}, "by_thermodynamics": {"about": "Each reactant's most favourable overall reaction by itself or with the film, whatever its rate, among the calculated solids and this network's gases, by rev-vdW-DF2's free energy at 300 °C.", "Co(acac)2": {"reaction": "5 CoSi(s) + Co(acac)2(g) → 3 Co2Si(s) + 2 SiO2(s) + 13/2 C(s) + 7/2 CH4(g)", "electronic energy, and free energy at 200, 300 and 400 °C with each gas at 1 bar, in eV": {"rev-vdW-DF2": [-10.74, -11.93, -12.14, -12.33], "r²SCAN+rVV10": [-11.28, -12.47, -12.67, -12.86], "optB88-vdW": [-11.49, -12.68, -12.88, -13.07], "RPBE": [-9.0, -10.19, -10.39, -10.59]}, "agreement": "The functionals agree on the sign at 300 °C, where they differ by up to 2.49 eV, or 21% of its mean size."}, "SiH2I2": {"reaction": "1/2 CoSi(s) + SiH2I2(g) → 1/2 CoSi2(s) + 1/2 SiI4(g) + H2(g)", "electronic energy, and free energy at 200, 300 and 400 °C with each gas at 1 bar, in eV": {"rev-vdW-DF2": [-0.2, -0.38, -0.41, -0.44], "r²SCAN+rVV10": [-0.19, -0.37, -0.4, -0.43], "optB88-vdW": [-0.16, -0.34, -0.37, -0.41], "RPBE": [-0.01, -0.19, -0.22, -0.25]}, "agreement": "The functionals agree on the sign at 300 °C, where they differ by up to 0.19 eV, or 54% of its mean size."}}, "decomposition_in_the_gas": {"method": "Single points in Gaussian bases in our DFT code, on PBE0-D3(BJ) structures, for the single steps that a search with the learned potential OrbMol-v2 found likeliest. Saddles have transition-state theory's rates, and bonds that break without one a ceiling, from rejoining at every collision. The rates are for 10 Pa of the vapour in 100 Pa of N2, and are forward ones alone, so less is lost where the products rejoin. Surfaces, chains and routes of several steps aren't counted, and can be far faster. Against 5 measured rates of silanes' and aluminium alkyls' eliminations at high pressure, the rates were off by a mean factor of 18.1 in ωB97M-V, 19.8 in PBE0-D3(BJ) and 86.0 in r²SCAN-D4. As free-energy barriers, in ωB97M-V, 8 differences between them of over 0.2 eV (0.68 on average) were 29% off, and 100% had the right sign. So ωB97M-V missed our pass mark (tenfold, with differences under 50% off and 85% right in sign). No transition metal's rate was checked, nor the slowing at low pressure. These rates aren't in the simulation.", "Co(acac)2": {"fastest_at_400_°C": "Co(acac)2 → Co(acac)(CH3) + CH3C(O)CHCO", "log10 of a ceiling on the calculated channels' forward rate per second at 200, 300 and 400 °C": {"ωB97M-V": [-13.3, -8.4, -4.9], "PBE0-D3(BJ)": [-13.6, -8.6, -5.1], "r²SCAN-D4": [-11.6, -6.2, -3.0], "ωB97M(2)": [-12.9, -8.0, -4.6]}}, "SiH2I2": {"fastest_at_400_°C": "SiH2I2 → SiHI + HI", "log10 of the calculated channels' forward rate per second at 200, 300 and 400 °C": {"ωB97M-V": [-13.2, -8.7, -5.7], "PBE0-D3(BJ)": [-14.2, -9.5, -6.2], "r²SCAN-D4": [-14.1, -9.3, -6.1], "ωB97M(2)": [-13.8, -9.3, -6.1], "CCSD(T)": [-13.5, -9.0, -5.8]}}}}, "simulated_growth": {"about": "Simulated every 25 °C. Growth is the metal's atoms a nm² in the last cycle, and counts from 0.15. It's unlimited, as in chemical vapour deposition, if it's over 30 or if a dose of the precursor by itself still deposits over a quarter as much after 200 to 1,900 s of it, on the shared steps, which lack any traps or routes that this cycle's add. That deposit may then still be changing, by tenfold or more. What one reactant deposits otherwise is named at about that share, and etching is a net loss of the metal. Such rates assume an endless supply of gas. Self-limited growth needn't be saturated, since the cycle may clear the residues that stop a reactant by itself. A window is where growth is self-limited, the metal's share of the deposit is within 9 at.% of the film's, the precursor doesn't go on depositing with its residues, and no foreign solid is named. One is named only if it's favoured at the end of every dose (in unlimited growth, of the precursor's), among the elements and the incomplete set of compounds, nearly all binary, that were calculated. The face also has to hold over one atom a nm² of each of its foreign elements, even if only in whole ligands, so a solid may be favoured within a window too. Of several, the one that gains most for each of its atoms is named, though another may be more stable. Wherever growth passed those tests as self-limited, up to five cycles were also run with the precursor's dose 100 times as long, and likewise with that of any co-reactant with Al or Zn. The precursor's part of a deposit is its metal, and that co-reactant's is all the rest. Unless that part was then under 4.5 atoms a nm², or under 7.5 times the usual growth, whole runs followed with the dose 10 and 100 times as long, and one that swings gives its mean. A rise from one length to the next is steep if each usual dose's length adds over 0.15 atoms a nm², and over a quarter of the usual growth. Growth doesn't count as self-limited where that part passes 45 atoms a nm² (80 for the precursor on a metal, with a co-reactant of Si or B, or with one of Al or Zn where the precursor alone deposits under 0.15) with or after a steep rise, even if it then levels off. Where the hundredfold dose gave under 45, but over 13.5 and over 22.5 times the usual growth, a dose 1,000 times as long was run too, which counts only if its own rise is steep. All those runs start from the clean face, which a longer dose can poison sooner, so a rise can be missed. The amounts are given up to 400 °C, and not for the further runs. All four functionals put every checked deposition from a halide, a carbonyl or RuO4 too far uphill, by about half of its enthalpy's mean size, so a lack of growth, or etching, may be false even where they agree.", "doubt": "Any metal from the precursor by itself grows at this compound face's rates, though it would soon cover the face, so such growth may be false. The precursor's carbon has no sink in the model's main runs, so any that stays shuts the face, and limits the growth by assumption. A lack of deposition by the precursor alone, or a window's upper end, is therefore no sign that it's stable. In the other limit, if its carbon can also become graphite with no barrier, which may be too easy, the precursor alone still stops up to 650 °C in rev-vdW-DF2. Other residues, or fragments that don't reach bare C, can still shut the face, so that is no sign of stability either. Each functional takes free Co(acac)2 at its own lowest spin, with 1 unpaired electron in rev-vdW-DF2, but 3 in r²SCAN+rVV10. On the face they all began from rev-vdW-DF2's spin, so one that favours another may bind it too weakly, by up to several tenths of an eV.", "rev-vdW-DF2": {"outcomes": {"50 to 150 °C": "no growth of CoSi, with solid SiO2 favoured", "175 to 200 °C": "no growth of CoSi, with solid SiC favoured", "225 to 250 °C": "no growth of CoSi, with solid C favoured", "275 °C": "no growth of CoSi, with solid SiC favoured", "300 to 350 °C": "no growth of CoSi, with solid C favoured", "375 to 475 °C": "self-limited growth, off the film's composition, with solid C favoured", "500 to 525 °C": "unlimited growth, off the film's composition, with solid SiO2 favoured", "550 to 600 °C": "unlimited growth, off the film's composition, with solid C favoured; the precursor by itself deposits more if its residues can form Co3C (which is unstable to its elements at 300 °C, and so stands for an impure film)", "625 to 650 °C": "unlimited growth, off the film's composition, with solid C favoured; a dose converts or removes nearly all of the main solid within reach, so the amounts may depend on that assumed depth; the precursor by itself deposits more if its residues can form Co3C (which is unstable to its elements at 300 °C, and so stands for an impure film)"}, "°C": [100, 150, 200, 250, 300, 350, 400], "Co in a cycle": [0.006, 0, 0, 0, 0, 0.041, 0.3], "Si in a cycle": [0.012, 0.009, 0, 0, 0.009, 0.082, 0.59], "Co from the precursor alone, with no sink for its carbon": [0, 0, 0, 0, 0, 0.0091, 0], "Co from the precursor alone, if its residues can form solids, and its carbon graphite, with no barrier": [0, 0, 0, 0, 0, 0.023, 0], "still_changing_in_the_last_cycle": "275 °C", "C left in broken ligands by its first dose": [13, 13, 15, 15, 14, 10, 7.8], "at_350_°C_where_the_cycles_give_no_growth": {"left_on_each_nm2": {"Si*": 14, "CH2CCHCCH*": 2.5, "C2*": 1.6, "CH2CCC*": 0.088}, "most_limiting_step": "C2H2* → C2H2(g), in the dose and purge of Co(acac)2. Its barrier on the bare face is 2.07 eV. Made ten times faster both ways, it raises the growth a few cycles later from 0.041 to 0.29, the most of 31 tried that pile up no residue. Over the last 20 of 200 more cycles the mean growth is 0.29 with that haste, and 0.041 without."}}, "r²SCAN+rVV10": {"°C": [100, 150, 200, 250, 300, 350, 400], "Co in a cycle": [0, 0, 0, 0, 0, 0], "Si in a cycle": [0, 0.0091, 0, 0, 0, 0.0058], "Co from the precursor alone, with no sink for its carbon": [0, 0, 0, 0, 0, 0, 0], "Co from the precursor alone, if its residues can form solids, and its carbon graphite, with no barrier": [0, 0, 0, 0, 0, 0, 0.012], "still_changing_in_the_last_cycle": "175 °C", "C left in broken ligands by its first dose": [11], "at_400_°C_where_the_cycles_give_no_growth": {"left_on_each_nm2": {"Si*": 14, "C2*": 5.3, "CH2CCHCCH*": 0.34}, "most_limiting_step": "C2H2* → C2H2(g), in the dose and purge of SiH2I2. Its barrier on the bare face is 2.26 eV. Made ten times faster both ways, it raises the growth a few cycles later from 0.046 to 0.1, the most of 28 tried that pile up no residue. Over the last 20 of 200 more cycles the mean growth is 0.1 with that haste, and 0.046 without."}}, "optB88-vdW": {"outcomes": {"50 to 300 °C": "no growth of CoSi, with solid SiO2 favoured", "325 to 650 °C": "self-limited growth, off the film's composition, with solid SiO2 favoured"}, "°C": [100, 150, 200, 250, 300, 350, 400], "Co in a cycle": [0, 0, 0, 0, 0.068, 0.54, 0.86], "Si in a cycle": [0, 0, 0, 0.0092, 0.14, 1.1, 1.7], "Co from the precursor alone, with no sink for its carbon": [0.013, 0, 0, 0, 0, 0, 0], "Co from the precursor alone, if its residues can form solids, and its carbon graphite, with no barrier": [0.013, 0, 0, 0, 0.0054, 0, 0], "still_changing_in_the_last_cycle": "100 and 250 °C", "C left in broken ligands by its first dose": [13, 14, 16, 17, 15, 7.1, 4.3], "at_300_°C_where_the_cycles_give_no_growth": {"left_on_each_nm2": {"Si*": 13, "CH2CCHCCH*": 2.6, "O*": 1.3, "C2*": 0.44}, "most_limiting_step": "C2H2* → C2H2(g), in the dose and purge of Co(acac)2. Its barrier on the bare face is 1.93 eV. Made ten times faster both ways, it raises the growth a few cycles later from 0.068 to 0.2, the most of 28 tried that pile up no residue. Over the last 20 of 200 more cycles the mean growth is 0.26 with that haste, and 0.068 without."}}, "RPBE": {"outcomes": {"50 to 650 °C": "no growth of CoSi"}, "°C": [100, 150, 200, 250, 300, 350, 400], "Co in a cycle": [0, 0, 0, 0, 0, 0, 0], "Si in a cycle": [0, 0, 0, 0, 0, 0, 0], "Co from the precursor alone, with no sink for its carbon": [0, 0, 0, 0, 0, 0, 0], "Co from the precursor alone, if its residues can form solids, and its carbon graphite, with no barrier": [0, 0, 0, 0, 0, 0, 0], "still_changing_in_the_last_cycle": "650 °C", "C left in broken ligands by its first dose": [0, 0, 0, 0, 0, 0, 0], "at_400_°C_where_the_cycles_give_no_growth": {"left_on_each_nm2": {"Si*": 13, "O*": 0.25}, "most_limiting_step": "Co(acac)2* → Co(acac)* + acac*, in the dose and purge of Co(acac)2. Its barrier on the bare face is 0.57 eV. Made ten times faster both ways, it raises the growth a few cycles later from 0.00088 to 0.0088, the most of 34 tried that pile up no residue. Over the last 20 of 200 more cycles the mean growth is 0.0088 with that haste, and 0.00086 without."}}, "rev-vdW-DF2, if every adsorbate crowds every other": {"50 to 75 °C": "no growth of CoSi, with solid SiO2 favoured", "100 to 650 °C": "no growth of CoSi"}, "rev-vdW-DF2, if a metal atom can join or leave the film with one halogen, as at a kink": {"50 to 150 °C": "no growth of CoSi, with solid SiO2 favoured", "175 °C": "no growth of CoSi, with solid SiC favoured", "200 to 350 °C": "no growth of CoSi, with solid C favoured", "375 to 475 °C": "self-limited growth, off the film's composition, with solid C favoured", "500 to 525 °C": "unlimited growth, off the film's composition, with solid SiO2 favoured", "550 to 600 °C": "unlimited growth, off the film's composition, with solid C favoured; the precursor by itself deposits more if its residues can form Co3C (which is unstable to its elements at 300 °C, and so stands for an impure film)", "625 to 650 °C": "unlimited growth, off the film's composition, with solid C favoured; a dose converts or removes nearly all of the main solid within reach, so the amounts may depend on that assumed depth; the precursor by itself deposits more if its residues can form Co3C (which is unstable to its elements at 300 °C, and so stands for an impure film)"}}, "one_simulated_cycle": {"about": "Cycle 16 of rev-vdW-DF2's simulation at 400 °C, on each nm². Only the largest amounts are given.", "doses": [{"dose": "Co(acac)2", "gases_given_off_less_taken_up": {"H2(g)": 1.4, "C2H2(g)": 0.67, "CO(g)": 0.61, "Co(acac)2(g)": -0.3, "CH2CCHCCH(g)": 0.0084, "CO2(g)": 0.0075}, "left_after_its_purge": {"Si*": 14, "C2*": 6.0}, "change_in_solids": {"CoSi2(s)": 0.3}}, {"dose": "SiH2I2", "gases_given_off_less_taken_up": {"SiH2I2(g)": -3300, "H2(g)": 3300, "SiI2(g)": 3300, "I2(g)": 0.55, "C2H2(g)": 0.34, "CO(g)": 0.26, "H2O(g)": 0.24}, "left_after_its_purge": {"Si*": 14, "C2*": 5.5}, "change_in_solids": {}}]}, "simulated_window_up_to_400_°C": {"rev-vdW-DF2": "none", "r²SCAN+rVV10": "none", "optB88-vdW": "none", "RPBE": "none", "agreement": "No functional has one.", "rev-vdW-DF2, if every adsorbate crowds every other": "none", "rev-vdW-DF2, if a metal atom can join or leave the film with one halogen, as at a kink": "none", "self-limited growth, without the window's other conditions": {"rev-vdW-DF2": "375 to 400 °C", "r²SCAN+rVV10": "none", "optB88-vdW": "325 to 400 °C", "RPBE": "none"}}}